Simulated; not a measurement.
{"formula": "C24H18Cu2I2N4O3", "space_group": "C2", "property": "band gap", "method": {"name": "HSE06, without phonons or spin–orbit coupling, but for the values that name the coupling", "program": "dft", "known_error": "In our tests on 80 compounds of Cu or Ag, HSE06 missed the measured gap by 0.35 eV on average, and was usually too narrow."}, "notes": ["The change that spin–orbit coupling makes to the gap is from HSE06 made self-consistent with it.", "Coordinates of k are in the reciprocal axes of the conventional cell.", "The remaining notes are on the crystal's structure and ground state.", "r²SCAN binds monovalent Cu in halides too weakly against divalent Cu and the metal, by 0.3 to 0.5 eV for each Cu atom in our tests against measurement. So it makes the real CuCl, CuBr and CuI unstable, and halides with less Cu too stable."], "structure": {"cell": {"a": 31.136, "b": 4.059, "c": 8.848, "beta": 98.56}, "sites": [["N", "4c", 0.1059, 0, 0.6187], ["N", "4c", 0.1987, 0.5631, 0.237], ["H", "4c", 0.0077, 0.6583, 0.2894], ["H", "4c", 0.0391, 0.4168, 0.5349], ["H", "4c", 0.0604, 0.1053, 0.0832], ["H", "4c", 0.0897, 0.5744, 0.2151], ["H", "4c", 0.1089, 0.8744, 0.9093], ["H", "4c", 0.1327, 0.8896, 0.6755], ["H", "4c", 0.1492, 0.3613, 0.0828], ["H", "4c", 0.1878, 1.0008, 0.5515], ["H", "4c", 0.2428, 0.7831, 0.4039], ["Cu", "4c", 0.2442, 0.4677, 0.1034], ["C", "4c", 0.0174, 0.4808, 0.7519], ["C", "4c", 0.0237, 0.394, 0.9051], ["C", "4c", 0.044, 0.3507, 0.6544], ["C", "4c", 0.0565, 0.176, 0.9636], ["C", "4c", 0.0774, 0.1353, 0.7117], ["C", "4c", 0.0835, 0.0491, 0.8665], ["C", "4c", 0.0976, 0.9514, 0.465], ["C", "4c", 0.1234, 0.621, 0.2609], ["C", "4c", 0.1338, 0.8024, 0.3951], ["C", "4c", 0.1564, 0.5032, 0.1873], ["C", "4c", 0.1776, 0.8554, 0.4497], ["C", "4c", 0.2086, 0.7339, 0.3674], ["O", "2a", 0, 0.5618, 0], ["O", "4c", 0.0636, 0.0256, 0.3835], ["I", "4c", 0.2013, 0.484, 0.8271]], "relaxed_in": "r²SCAN+rVV10", "starting_structure": "a measured one from the Crystallography Open Database"}, "values": {"band_gap_eV": 2.38, "gap_type": "direct", "valence_top_at": "zone-boundary point k = (1, 0, 0)", "conduction_bottom_at": "zone-boundary point k = (1, 0, 0)", "least_direct_gap_eV": 2.38, "band_gap_with_spin_orbit_eV": 2.3, "least_direct_gap_with_spin_orbit_eV": 2.3}, "ground_state": {"method": "r²SCAN+rVV10", "program": "dft", "energy_above_hull_meV_per_atom": 227, "band_gap_eV": 1.44, "band_gap_with_spin_orbit_eV": 1.4, "magnetic_order": "none"}, "notes_on_the_results": {"notes": ["The remaining notes are on the crystal's structure and ground state.", "Its volume ends 5% smaller than in the measured structure from which it began. The calculation leaves out thermal and zero-point expansion."]}, "run_times": {"this_property": ["HSE06 single point with band energies (53 atoms, 49 k-points, bands at 5 k-points): 94 s on 32 vCPUs (AMD EPYC).", "HSE06 single point with band energies (53 atoms, 10 k-points, bands at 1 k-point): 48 s on 16 vCPUs (AMD EPYC).", "HSE06+SOC single point with band energies (53 atoms, 10 k-points, bands at 1 k-point): 11 min on 8 vCPUs (AMD EPYC).", "Together these used 2.5 vCPU-hours."]}}